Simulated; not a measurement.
{"material": "amorphous Sb₄₃Si₁₉Se₂₈Te₁₀", "nominal_atomic_percent": {"Sb": 43.0, "Se": 28.0, "Si": 19.0, "Te": 10.0}, "how_its_cells_were_made": "A learned potential (a NEP) cooled 6 melts of about 100 atoms (starting temperature 1200 K) at 0.7 K/ps, under 0.3 GPa, and another, PET-MAD, annealed them. VASP, in r²SCAN+rVV10 without spin, then relaxed each glass's atoms and volume at 0 K. The melts were cooled under a load, which was chosen to bring six trial glasses near their measured densities. So fast a quench leaves more disorder than a real glass has, and the composition may really crystallise or unmix.", "cell": "Number 5 of 6. One cell's values scatter about the glass's.", "atoms_in_the_cell": {"Sb": 42, "Se": 28, "Si": 19, "Te": 10}, "structure": {"method": "A learned potential's quench, last relaxed in r²SCAN+rVV10 by our DFT code.", "cubic_cell_side_angstrom": 14.561, "positions_angstrom": {"Sb": [[1.48, 4.07, 4.54], [11.22, 11.23, 12.83], [8.85, 11.48, 9.43], [0.62, 14.43, 8.63], [1.2, 10.06, 12.32], [0.51, 2.1, 10.44], [14.28, 4.73, 7.41], [7.47, 7.05, 13.87], [14.49, 9.13, 0.16], [3.14, 2.34, 7.51], [5.16, 2.34, 9.52], [4.67, 13.78, 6.33], [13.59, 13.77, 12.87], [2.06, 11.42, 2.72], [7.92, 12.5, 14.06], [5.49, 1.08, 4.27], [13.25, 0.51, 1.94], [8.95, 7.46, 11.35], [10.95, 0.49, 0.15], [1.75, 12.79, 12.86], [10.52, 2.56, 7.72], [12.24, 2.78, 10.35], [3.1, 2.09, 13.37], [0.35, 1.5, 14.05], [2.7, 13.17, 10.13], [8.63, 3.89, 11.17], [5.68, 14.3, 14.31], [8.58, 10.32, 12.03], [7.02, 4.37, 8.77], [2.33, 4.9, 12.87], [1.88, 4.34, 9.21], [6.21, 4.76, 12.55], [0.35, 7.52, 7.0], [10.46, 12.33, 0.86], [14.06, 4.1, 13.21], [12.95, 13.32, 10.1], [8.61, 0.94, 11.88], [6.79, 0.43, 8.02], [13.87, 10.54, 10.19], [9.38, 14.37, 9.36], [4.22, 4.01, 5.39], [8.99, 1.46, 2.31]], "Se": [[12.64, 2.98, 2.45], [11.17, 14.37, 3.58], [5.01, 8.17, 4.06], [2.99, 9.07, 9.46], [12.34, 0.77, 7.08], [14.29, 11.38, 1.5], [9.94, 12.22, 6.0], [6.91, 8.5, 7.49], [11.41, 3.79, 5.53], [1.5, 7.44, 4.62], [7.43, 5.56, 5.35], [13.43, 12.3, 5.91], [13.35, 6.35, 2.13], [10.58, 8.62, 1.17], [6.17, 0.14, 11.75], [7.14, 14.2, 2.77], [5.26, 8.35, 13.21], [10.45, 5.83, 8.38], [12.29, 9.25, 4.34], [4.82, 11.92, 13.02], [1.88, 11.13, 6.82], [2.86, 13.55, 1.46], [4.0, 6.03, 7.07], [8.65, 8.68, 4.21], [6.97, 10.7, 1.19], [9.62, 5.33, 2.59], [3.25, 9.66, 1.19], [10.89, 5.35, 13.9]], "Si": [[1.77, 4.2, 1.97], [12.53, 5.13, 9.32], [14.08, 4.28, 1.26], [5.12, 10.25, 14.52], [3.48, 7.77, 5.73], [3.25, 0.74, 2.89], [11.03, 5.95, 6.11], [1.68, 10.97, 9.15], [11.19, 6.43, 1.35], [3.34, 2.55, 1.35], [12.5, 7.78, 6.1], [3.49, 9.57, 7.26], [11.73, 10.76, 5.99], [11.65, 13.73, 5.67], [9.34, 6.51, 4.54], [11.28, 7.23, 12.53], [5.67, 10.42, 7.25], [11.97, 9.02, 13.93], [6.88, 7.77, 5.32]], "Te": [[6.19, 11.76, 5.19], [13.28, 6.95, 10.94], [2.68, 6.21, 0.79], [11.29, 9.16, 7.86], [8.1, 1.89, 6.04], [5.52, 3.83, 1.82], [6.03, 11.65, 9.43], [5.57, 6.27, 10.25], [7.31, 2.46, 0.17], [1.27, 1.22, 4.39]]}}, "density": {"method": "The volume that VASP's r²SCAN+rVV10 gave after the learned potential's quench.", "known_error": "It was about 4% under the measured density in 32 chalcogenide glasses and films.", "g_per_cm3": 4.91}, "thermal_conductivity": {"method": "Calculated by the harmonic theory of Allen and Feldman, in r²SCAN+rVV10 without spin, by our plane-wave PAW DFT code. That relaxed the cell's atoms again at its volume, to 0.003 eV/Å, and found its force constants by perturbation theory, at 300 eV and Γ. They were interpolated to 4×4×4 wavevectors. The long-ranged forces of the Born charges are left out in this cell, and the levels there are smeared by 0.05 eV. A mode's diffusivity sums its couplings to the others by the heat flux, and we gave that sum's delta function a Gaussian's standard deviation of 0.4 meV, which is four spacings of the lower half of the modes. The modes have Bose–Einstein statistics, and the structure is frozen at every temperature. Anharmonicity, the long free paths of sound waves, any electrons' heat and a film's interfaces are left out.", "known_error": "It usually reads low, and it failed its check on changes. For about 35 chalcogenide glasses and films at room temperature, it gave a median of about 0.75 of the measured value, and 0.6 to 1.15 for eight in ten. Most bulk selenides read about 0.7, as did Ge₂Sb₂Te₅, the best-measured film, while one laboratory's films and two Te-rich glasses mostly read high. It followed the changes among bulk Ge–Ga–Se glasses, but among like tellurides it did worse than assuming none. Other temperatures are unchecked, and many such glasses soften or crystallise below 600 K.", "at_300_k_w_per_m_k": 0.139, "along_x_y_and_z_at_300_k_w_per_m_k": [0.14, 0.148, 0.129], "by_temperature_w_per_m_k": {"100 K": 0.128, "150 K": 0.134, "200 K": 0.137, "250 K": 0.138, "300 K": 0.139, "400 K": 0.14, "500 K": 0.14, "600 K": 0.14}, "notes_on_the_results": {"cautions": ["Its response to a field was very uneven, or off by over 10% by the program's estimate, so it was run again without the field."]}}, "run_times": ["r²SCAN+rVV10 relaxation, perturbation theory with a field and Allen–Feldman sums in our DFT code (99 atoms): 986 s on 16 vCPUs (AMD EPYC).", "r²SCAN+rVV10 relaxation, perturbation theory and Allen–Feldman sums in our DFT code (99 atoms): 1,002 s on 16 vCPUs (AMD EPYC)."]}